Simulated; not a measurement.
{"formula": "Y6CoIn2", "space_group": "Fm-3m", "property": "plasma frequency and Fermi velocity", "method": {"name": "r²SCAN", "program": "The DFT code and BoltzTraP2 26.3.1", "known_error": "In our tests on 28 metals, its plasma frequencies missed the measured ones by 13% in the median and were mostly too high, most of all in the magnets Fe and FeSn, at 1.7 and 2.6 times the measured."}, "notes": ["BoltzTraP2 interpolated the bands from 220 irreducible k-points. The sums over the Fermi surface are at 300 K, without spin–orbit coupling. The plasma frequency is Drude's, unscreened. All electrons are taken to have one mean free path λ, which isn't calculated. Correlations that make electrons heavier are left out.", "These are the figures of the magnetic order that is given, and can change much with that order.", "The remaining notes are on the crystal's structure and ground state.", "r²SCAN puts the magnetic metals Cr, Fe and Co too low in energy beside many of their compounds, so one that has been made can seem unstable, most of all where that element is among its competing phases.", "r²SCAN can give a metal moments that are too large, or that the real one lacks, and can choose the wrong order."], "caution": "The crystal's structure or ground state is in some doubt; see the notes after the results.", "structure": {"cell": {"a": 10.05}, "sites": [["Y", "24e", 0.2519, 0, 0], ["Co", "4a", 0, 0, 0], ["In", "8c", 0.25, 0.25, 0.25]], "relaxed_in": "r²SCAN", "starting_structure": "a calculated one from the Alexandria database"}, "values": {"plasma_frequency_eV": 2.1, "rms_fermi_velocity_1e5_m_per_s": 2.22, "resistivity_times_mean_free_path_1e-16_ohm_m2": 36.1, "spin_polarisation_of_current_percent": -48}, "ground_state": {"method": "r²SCAN", "program": "dft", "energy_above_hull_meV_per_atom": 104, "magnetic_order": "ferrimagnetic", "kind_of_order_is_decided_in_this_method": false}, "notes_on_the_results": {"notes": ["The mean plasma frequency is 1.07 eV for the majority spin and 1.80 eV for the minority spin, which add in squares. In these sums the two spins have 0.80 and 0.16 states per eV and atom, with root-mean-square velocities of 1.25 and 4.64 × 10⁵ m/s. With one relaxation time, the current's spin polarisation is 48%, in favour of the minority spin.", "The remaining notes are on the crystal's structure and ground state.", "The magnetic order is undecided, since the lowest states are too close to rank with confidence."]}, "run_times": {"this_property": ["r²SCAN single point with band energies, 7 runs (9 atoms, 8×8×8 k-mesh, spin-polarised): from 12 s (bands at 45 k-points) to 47 s (bands at 320 k-points) on 16 vCPUs (Intel Xeon), summing to 3.9 min.", "BoltzTraP2, band interpolation and Boltzmann transport, 4 runs (9 atoms, 13 bands): from 4 s (20 irreducible k-points) to 5 s (220 irreducible k-points) on 4 vCPUs (Intel Xeon), summing to 19 s.", "Together these used 63 vCPU-minutes."]}}